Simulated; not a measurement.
{"formula": "Ag2HgSnSe2S2", "space_group": "Fmm2", "property": "Seebeck coefficient against doping and temperature", "of": {"carriers": "electrons"}, "method": {"name": "Boltzmann equation at a constant relaxation time, on HSE06's bands with spin–orbit coupling", "program": "The DFT code and BoltzTraP2 26.3.1", "known_error": "In our tests on five undoped semimetals at 300 K, it had the wrong sign in two, and missed the measured coefficients by 8 to 79 μV/K, while it gave another, Fe₂VAl, a false gap of about 1 eV. In later tests with the DFT code on ScAs and WSi₂, whose bands overlap by over 1 eV, it had the right signs, and missed their small coefficients by up to 7 μV/K. In our tests on 16 doped crystals with gaps under 1 eV in r²SCAN, it missed 66 measured coefficients by 20 μV/K in the median, and nine in ten by under 70. Our tests had bands that were fitted to HSE06's levels at fewer k-points."}, "notes": ["Each mass is that of one parabolic band with as many electrons and the same conductivity or Seebeck coefficient. Those are of the electrons alone, and count the undoped crystal's own among them.", "The values without an axis are for grains of all orientations side by side.", "While one sign of carrier conducts, the coefficient depends on how the relaxation time changes with energy, and not on its length. The second set of values has scattering in proportion to the density of states, which in doped crystals missed measurements by more, nearly always falling short, and sometimes had the wrong sign.", "The highest power factor is sought among the dopings of 10¹⁷ to 10²¹ per cm³ that give the coefficient the carriers' own sign, and leave the Fermi level within 0.5 eV of the gap.", "Doping only moves the Fermi level in the static crystal's bands, which is crude at 10²¹ per cm³. Phonon drag and polarons are left out, and whether the crystal can be so doped or so heated isn't calculated.", "The remaining notes are on the crystal's structure and ground state.", "r²SCAN+rVV10 puts Cu's and Ag's filled d levels too high, so such a compound's gap is typically 0.6 to 1.1 eV too narrow, and can close."], "caution": "Some of these results are doubtful; see the notes after them.", "values": {"net_doping_per_cm3": [1e+18, 1e+19, 1e+20, 1e+21], "seebeck_coefficient_microvolt_per_K": {"300 K": [-202, -68, -22, null], "600 K": [-294, -128, -45, null], "900 K": [-290, -176, -68, null]}, "seebeck_coefficient_with_scattering_by_density_of_states_microvolt_per_K": {"300 K": [-152, -30, -1, null], "600 K": [-232, -70, -3, null], "900 K": [-261, -107, -8, null]}, "seebeck_coefficient_by_axis_microvolt_per_K": {"a": {"300 K": [-202, -67, -22, null], "600 K": [-292, -126, -43, null], "900 K": [-245, -174, -66, null]}, "b": {"300 K": [-204, -69, -23, null], "600 K": [-296, -129, -45, null], "900 K": [-322, -178, -70, null]}, "c": {"300 K": [-201, -68, -22, null], "600 K": [-294, -128, -45, null], "900 K": [-304, -177, -68, null]}}, "conductivity_over_relaxation_time_1e18_per_ohm_m_s": {"300 K": [0.25, 2.1, 12, null], "600 K": [0.22, 2.0, 12, null], "900 K": [0.27, 1.8, 12, null]}, "conductivity_over_relaxation_time_by_axis_1e18_per_ohm_m_s": {"a": {"300 K": [0.25, 2.1, 12, null], "600 K": [0.22, 1.9, 11, null], "900 K": [0.27, 1.7, 11, null]}, "b": {"300 K": [0.27, 2.2, 13, null], "600 K": [0.24, 2.1, 13, null], "900 K": [0.28, 1.9, 13, null]}, "c": {"300 K": [0.25, 2.0, 12, null], "600 K": [0.22, 1.9, 12, null], "900 K": [0.25, 1.7, 11, null]}}, "undoped_seebeck_coefficient_microvolt_per_K": {"300 K": -640, "600 K": -345, "900 K": -232}, "undoped_seebeck_coefficient_with_scattering_by_density_of_states_microvolt_per_K": {"300 K": -1001, "600 K": -494, "900 K": -317}, "undoped_seebeck_coefficient_by_axis_microvolt_per_K": {"a": {"300 K": -252, "600 K": -156, "900 K": -101}, "b": {"300 K": -1021, "600 K": -520, "900 K": -343}, "c": {"300 K": -795, "600 K": -408, "900 K": -276}}, "undoped_conductivity_over_relaxation_time_1e18_per_ohm_m_s": {"300 K": 1.1e-05, "600 K": 0.011, "900 K": 0.15}, "undoped_conductivity_over_relaxation_time_by_axis_1e18_per_ohm_m_s": {"a": {"300 K": 1.4e-05, "600 K": 0.013, "900 K": 0.17}, "b": {"300 K": 1e-05, "600 K": 0.01, "900 K": 0.14}, "c": {"300 K": 1e-05, "600 K": 0.01, "900 K": 0.14}}, "undoped_carriers_of_each_sign_per_cm3": {"300 K": 36000000000000.0, "600 K": 4.2e+16, "900 K": 6.5e+17}, "fermi_level_above_the_conduction_band_bottom_eV": {"300 K": [0.02, 0.15, 0.5, null], "600 K": [-0.04, 0.13, 0.49, null], "900 K": [-0.1, 0.09, 0.47, null]}, "conductivity_mass_in_electron_masses": {"300 K": [0.11, 0.13, 0.23, null], "600 K": [0.13, 0.14, 0.23, null], "900 K": [0.14, 0.16, 0.24, null]}, "seebeck_mass_in_electron_masses": {"300 K": [0.098, 0.11, 0.16, null], "600 K": [0.11, 0.11, 0.16, null], "900 K": [0.11, 0.12, 0.17, null]}, "highest_power_factor_over_relaxation_time_1e10_W_per_m_K2_s": {"300 K": 1.2, "600 K": 3.2, "900 K": 5.9}, "doping_at_that_power_factor_per_cm3": {"300 K": 3e+18, "600 K": 9e+18, "900 K": 2e+19}, "seebeck_coefficient_at_that_power_factor_microvolt_per_K": {"300 K": -133, "600 K": -132, "900 K": -126}, "gap_of_these_bands_eV": 0.6}, "structure": {"cell": {"a": 8.166, "b": 8.421, "c": 12.063}, "sites": [["Ag", "8b", 0.25, 0.25, 0], ["Hg", "4a", 0, 0, 0.2337], ["Sn", "4a", 0, 0, 0.734], ["Se", "8c", 0, 0.2415, 0.8607], ["S", "8d", 0.2375, 0, 0.6119]], "relaxed_in": "r²SCAN+rVV10", "starting_structure": "a calculated one from the Open Quantum Materials Database"}, "ground_state": {"method": "r²SCAN+rVV10", "program": "dft", "energy_above_hull_meV_per_atom": 33, "magnetic_order": "none"}, "notes_on_the_results": {"notes": ["HSE06's levels were calculated at every k-point. A rough fit to them, from r²SCAN's bands, served only to choose the first of those k-points.", "The bands have a gap of 0.60 eV, against a gap of 0.05 eV in r²SCAN with spin–orbit coupling. HSE06 was made self-consistent on a thin k-mesh, which can widen a narrow gap by about 0.05 eV.", "Within 0.3 eV of their bottom, the conduction bands have minima at Γ (one valley).", "The sums count the calculated bands' states within 1.2 eV of the band edges, with BoltzTraP2's limit on the Fermi function's argument (fd._FD_XMAX) set to 60. For the second set, our script finds the mean squared velocity at each energy in bins of 0.005 meV, on up to eight randomly shifted k-meshes.", "BoltzTraP2 interpolated the bands from 189 k-points that symmetry leaves distinct, and misses further points near the edges by about 1 meV. As a check, the sums were repeated with those further points in the interpolation, with other random shifts. That changes the given tables of Seebeck coefficients and conductivities by 1% or less, with a coefficient's size taken as at least 86 μV/K and at most 500.", "If the real crystal has a gap, even HSE06 may leave it too narrow or closed, since the structure was relaxed without one, which can move the bonds that set it.", "The undoped crystal's own electrons and holes change the coefficient by 10 μV/K or more up to 10¹⁸ per cm³ at 900 K, and the second set's often at heavier doping and lower temperature too. Those values hang on the gap, and on giving electrons and holes the same relaxation time.", "The undoped values hang on the gap, and the coefficient above all on the assumption that electrons and holes have the same relaxation time. At 300 and 600 K they hold only for a perfect crystal, since a real one's defects can outnumber so few carriers.", "A null Seebeck coefficient at one doping is where the Fermi level would lie over 0.5 eV beyond the gap, which wasn't calculated."]}, "run_times": {"this_property": ["r²SCAN single point, 2 runs (8 atoms): 7 s (45 k-points) and 22 s (384 k-points) on 4 vCPUs (AMD EPYC).", "r²SCAN single point with band energies, 2 runs (8 atoms, 245 k-points): 19 s (bands at 183 k-points) and 30 s (bands at 601 k-points) on 16 vCPUs (AMD EPYC).", "r²SCAN single point with band energies (8 atoms, 245 k-points, bands at 4 k-points): 21 s on 4 vCPUs (AMD EPYC).", "r²SCAN+SOC single point with band energies, 7 runs (8 atoms, 245 k-points): from 17 s (bands at 9 k-points) to 55 s (bands at 110 k-points) on 16 vCPUs (AMD EPYC), summing to 3.8 min.", "Gaussian-process model of a hybrid's correction to the bands, 4 runs: 1 to 2 s each on 4 vCPUs (AMD EPYC), summing to 6 s.", "HSE06+SOC single point with band energies, 3 runs (8 atoms, 16 k-points, light settings): from 2.0 min (bands at 15 k-points) to 2.8 min (bands at 19 k-points) on 16 vCPUs (AMD EPYC), summing to 7.1 min.", "HSE06+SOC single point with band energies, 4 runs (8 atoms, 16 k-points, light settings): from 1.7 min (bands at 4 k-points) to 42 min (bands at 110 k-points) on 16 vCPUs (Intel Xeon), summing to 78 min.", "BoltzTraP2, band interpolation and Boltzmann transport, 2 runs (8 atoms, 8 bands): 38 s (189 irreducible k-points) and 40 s (217 irreducible k-points) on 4 vCPUs (AMD EPYC).", "BoltzTraP2, band interpolation and search for valleys (8 atoms, 8 bands, 189 irreducible k-points): 22 s on 4 vCPUs (AMD EPYC).", "Together these used 24 vCPU-hours."]}}